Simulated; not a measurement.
{"formula": "K3MnCrO8", "space_group": "R3m", "property": "doping limits", "method": {"name": "r²SCAN supercells of the charged native defects, at one k-point, corrected for their size, and set against HSE06's band edges", "program": "VASP 6.6.1, with our DFT code for the band edges and the permittivity, and pydefect 0.10.1 for the correction", "known_error": "Where two crystals' limits differed by 0.75 eV or more, the one with the lower value had reached the higher measured carrier density in 26 of 26 p-type pairs, mostly against three oxides, and 36 of 47 n-type ones, and in wide gaps the limits can be too hopeful by 0.7 eV or more."}, "notes": ["A limit is the Fermi level at which the first of these native defects costs nothing, and says nothing of whether a dopant dissolves or is shallow."], "caution": "Some of these results are doubtful; see the notes after them.", "values": {"host_band_gap_eV": 2.05, "p_type_limit_above_valence_band_eV": null, "n_type_limit_below_conduction_band_eV": null, "growth_for_these_limits": "the only one that competing phases leave", "are_only_lower_bounds": true}, "structure": {"cell": {"a": 5.755, "c": 21.16}, "sites": [["K", "3a", 0, 0, 0], ["K", "3a", 0, 0, 0.1935], ["K", "3a", 0, 0, 0.4054], ["Mn", "3a", 0, 0, 0.6066], ["Cr", "3a", 0, 0, 0.7921], ["O", "3a", 0, 0, 0.5316], ["O", "3a", 0, 0, 0.8696], ["O", "9b", 0.1547, 0.8453, 0.7653], ["O", "9b", 0.1821, 0.8179, 0.2984]], "relaxed_in": "r²SCAN", "starting_structure": "a calculated one from the Materials Project"}, "ground_state": {"method": "r²SCAN", "program": "our DFT code", "energy_above_hull_meV_per_atom": 8, "magnetic_order": "none"}, "notes_on_the_results": {"notes": ["The limits are from vacancies of K, Mn, Cr and O; the vacancies of whole MnO₄ and CrO₄ ions; interstitial K, Mn, Cr and O; the antisites O on K, O on Mn, O on Cr, K on O, Mn on O, Mn on K, Mn on Cr, Cr on O, Cr on K and Cr on Mn. Of the sites of O, only three were calculated. Net charges are in brackets, with any spin. With its electrons paired, each is taken at its usual charges, or, if it has none, at growing charges of both signs, up to one that is too great for it, and beyond 4 only as far as its ions' full charges lead. Unpaired electrons are tried where one of those states has a level for them. A listed state needn't be the defect's stable one anywhere in the gap, and at a high charge may include carriers that the host traps beside it. No molecular ion was calculated as an interstitial. The supercell has 52 atoms, and its images lie 9.7 Å apart. There, at one mean-value k-point, away from Γ, VASP relaxed 150 defect structures with PBEsol, and then, with r²SCAN, each defect's best at each charge that it held. A relaxation stops, often at its first step in the second functional, once it is predicted to gain under 4 meV more in the first or 8 meV in the second, and that gain is counted. One that runs out of steps may have up to 50 meV left. The size correction (after Kumagai and Oba) uses a static permittivity of 5.7 to 8.5 by axis.", "Aligned by the mean electrostatic potential, HSE06's valence-band top lies 0.64 eV below r²SCAN's, and its conduction-band bottom 0.37 eV above r²SCAN's, whose gap is 1.04 eV with the supercell's settings. The chemical potentials are bounded by the crystal's competing phases, calculated in our DFT code with r²SCAN at 0 K, and by O₂ at 1000 K and 1 bar, with free energies from CODATA and the NIST-JANAF tables. Any lower form of its own formula is ignored. These energies put the crystal 6 meV per atom above its competing phases of other formulas, which is within the functional's error, so it is taken as level with them, which narrows the chemical potentials' range or fixes them.", "p-type limit: not settled, since a calculation gave no energy for Mn on K (6+) and Cr on K (3+), which might pin first. The structures that did settle put it at 1.51 eV or more, counted from the valence-band top into the gap. With the Fermi level at that value, Mn on Cr (+) costs nothing. This is with chemical potentials, counted from the elements at 0 K, of −3.45 eV for K, −6.05 eV for Mn, −8.14 eV for Cr and 0.00 eV for O, in equilibrium with solid K₂CrO₄ from the Materials Project, solid KMn₈O₁₆ from the Materials Project and solid K₃Mn₂O₈ from the Materials Project. By these energies the crystal can't form from O₂ at 1000 K and 1 bar (−1.10 eV for O).", "In that growth, with the Fermi level at the valence-band top, the formation energies, in the order in which the donors would pin it, are −1.51 eV for Mn on Cr (+), −2.09 eV for the CrO₄ vacancy (2+), −0.99 eV for the MnO₄ vacancy (+), −1.01 eV for the O vacancy (2+), −0.78 eV for K on O (2+, spin 1/2), −0.70 eV for K on O (3+), −0.64 eV for the O vacancy (3+, spin 1/2), 3.47 eV for Cr on K (4+, spin 1/2), 0.91 eV for interstitial K (+), 1.85 eV for O on K (2+, spin 1/2), 5.48 eV for Cr on K (5+), 2.23 eV for Mn on O (2+, spin 5/2), 4.03 eV for O on K (3+), 1.66 eV for O on K (+), 2.46 eV for K on O (+) and 7.90 eV for Mn on O (+). Where a defect costs more at a greater charge, by these energies it never takes that charge with the Fermi level in the gap. For a lower form of interstitial K (+), interstitial Mn (7+), interstitial Cr (6+), a lower form of Mn on O (+), Mn on O (3+), Mn on O (5+), Mn on O (7+), Cr on O (2+), Cr on O (4+), Cr on O (6+), Cr on O (8+) and a lower form of Cr on K (5+) there is only a rough estimate from PBEsol, by which each would pin the Fermi level later. Mn on Cr (+) has 4 O at 1.60 Å, where Cr had 4 O at 1.64 Å.", "n-type limit: not settled, since a calculation gave no energy for the Mn vacancy (7−), which might pin first. The structures that did settle put it at 0.14 eV or more, counted from the conduction-band bottom into the gap. With the Fermi level at that value, Cr on Mn (−) costs nothing. This is in the same growth.", "In that growth, with the Fermi level at the conduction-band bottom, the formation energies, in the order in which the acceptors would pin it, are −0.14 eV for Cr on Mn (−), 0.61 eV for the K vacancy (−), 3.58 eV for O on K (2−, spin 1/2), 5.61 eV for O on K (3−), 1.94 eV for O on K (−) and 5.37 eV for O on Mn (−). Where a defect costs more at a greater charge, by these energies it never takes that charge with the Fermi level in the gap. Cr on Mn (−) has 4 O at 1.65 Å, where Mn had 4 O at 1.60 Å.", "O on Mn (+), O on Cr (2+) and O on Cr (+) are left out, since each doesn't hold that charge here, and takes electrons from the valence band or from distant atoms. The O vacancy (+), the CrO₄ vacancy (+), the K vacancy (2−), the Cr vacancy (6−), the Cr vacancy (4−), the Cr vacancy (2−), the Cr vacancy (3−), the Cr vacancy (−), interstitial O (2−), interstitial O (−), O on Mn (3−), O on Mn (2−), O on Cr (2−), O on Cr (−), K on O (−), Mn on O (−), Cr on O (2−) and Cr on O (−) are left out, since each doesn't hold that charge here, and gives electrons to the conduction band or to distant atoms. The Cr vacancy (5−) is left out, since it gave no energy, so a limit may in truth lie deeper in the gap. Whether a defect holds a charge was tested only in PBEsol or r²SCAN, so a state that is left out might be held with the Fermi level between r²SCAN's band edge and HSE06's. One of the runs for each of K on O (+), Mn on O (+), O on Cr (2−), K on O (−), Cr on O (−) and Cr on Mn (−) gave no usable energy, so a cheaper form may have been missed. A hole or an electron in a wide orbital that is made of a band's own states is taken to move with that band's edge from r²SCAN to HSE06. The formation energies above include that change, which is 0.37 eV for O on K (2−, spin 1/2).", "The remaining notes are on the crystal's structure and ground state.", "At its size, the gap in r²SCAN is typically 20 to 40% too narrow, by our tests, and can be under half the real one."]}, "run_times": {"this_property": ["Our DFT code, r²SCAN single point (13 atoms, 4×4×4 k-mesh): 12 s on 4 vCPUs (Intel Xeon).", "Our DFT code, HSE06 single point with band energies (13 atoms, 108 k-points, bands at 2 k-points): 93 s on 16 vCPUs (Intel Xeon).", "Our DFT code, r²SCAN single point with band energies (13 atoms, 108 k-points, bands at 4 k-points): 18 s on 4 vCPUs (Intel Xeon).", "Our DFT code, r²SCAN DFPT Γ-point phonons, permittivity and Born charges with their ground state (13 atoms, 128 k-points, further k-points of its own for the field's response): 52 s on 16 vCPUs (AMD EPYC).", "pydefect, finite-size charge corrections, 159 runs: 1 to 4 s each on 4 vCPUs, summing to 6.0 min.", "Its runs, timed or not, include those on the perfect crystal, and any on an element, but not those behind its hull of competing phases."]}}